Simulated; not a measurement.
{"formula": "Ag2AuZn4", "space_group": "Cmmm", "property": "electric field gradients and quadrupole couplings", "method": {"name": "r²SCAN", "program": "dft", "known_error": "These runs use's own PAW data, which differ from the ground state's."}, "notes": ["The gradients are for atoms at rest. Vzz is the tensor's principal value of largest size. A coupling is the size of eQVzz/h, for the isotope's tabulated quadrupole moment Q (Stone, IAEA, INDC(NDS)-0833, 2021). A site's number counts its element's sites in the structure's order.", "Spin–orbit coupling is left out, which can move the gradients at and beside Au. In our tests it moved some heavy elements' by next to nothing, and Bi's in Bi₂Se₃ by over half."], "caution": "Some of these results are doubtful; see the notes after them.", "values": {"sites": {"Ag": {"Vzz_1e21_V_per_m2": -1.99, "asymmetry": 0.8}, "Au": {"Vzz_1e21_V_per_m2": -6.84, "asymmetry": 0.06, "Vzz_axis": "along b", "isotope": "197Au", "quadrupole_coupling_size_MHz": 90.4, "highest_NQR_line_MHz": 45.2}, "Zn1": {"Vzz_1e21_V_per_m2": 7.25, "asymmetry": 0.57, "isotope": "67Zn", "quadrupole_coupling_size_MHz": 21.4, "highest_NQR_line_MHz": 6.07}, "Zn2": {"Vzz_1e21_V_per_m2": 3.56, "asymmetry": 0.06, "isotope": "67Zn", "quadrupole_coupling_size_MHz": 10.5, "highest_NQR_line_MHz": 3.15}}}, "structure": {"cell": {"a": 6.203, "b": 8.634, "c": 4.34}, "sites": [["Ag", "4i", 0, 0.2681, 0], ["Au", "2c", 0.5, 0, 0.5], ["Zn", "4f", 0.25, 0.25, 0.5], ["Zn", "4g", 0.2091, 0, 0]], "relaxed_in": "r²SCAN", "starting_structure": "a calculated one from the Alexandria database"}, "ground_state": {"method": "r²SCAN", "program": "dft", "energy_above_hull_meV_per_atom": 60, "magnetic_order": "none"}, "notes_on_the_results": {"notes": ["At Au, a coarser mesh of k-points changes the gradient by 5%.", "By Löwdin's projections in the DFT code, Au's d orbitals hold 9.78 electrons, and dxy + dx²−y² − (dxz + dyz)/2 − dz² is +0.02, with z along the axis of Vzz. These counts move charge from anions to cations, so they compare only between sites with like neighbours, and to about 0.03 electron. A positive imbalance makes Vzz more positive, but uneven p orbitals, which aren't counted, often outweigh it.", "The gradient at Au is less sure than the known error says. Those of linear gold(I) were 11 to 38% too small, and those of square-planar gold(III) up to 1.9 mm/s off, most of all where the measured one is near zero.", "At Ag, Zn1 and Zn2, a coarser mesh of k-points may change the gradient by up to a quarter, or by 0.04 × 10²¹ V/m² where it is small.", "Where the asymmetry is near 1, Vzz's sign and axis say little."]}, "run_times": {"this_property": ["r²SCAN single point with electric field gradients (7 atoms, 3,380 k-points): 93 s on 4 vCPUs (Intel Xeon).", "r²SCAN single point with electric field gradients on a coarser k-mesh as a check (7 atoms, 1,600 k-points): 26 s on 4 vCPUs (Intel Xeon).", "r²SCAN single point (7 atoms, 720 k-points): 27 s on 4 vCPUs (AMD EPYC).", "Together these used 9.7 vCPU-minutes."]}}